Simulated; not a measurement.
{"formula": "YCo2BP", "space_group": "I4mm", "property": "plasma frequency and Fermi velocity", "method": {"name": "r²SCAN", "program": "The DFT code and BoltzTraP2 26.3.1", "known_error": "In our tests on 28 metals, its plasma frequencies missed the measured ones by 13% in the median and were mostly too high, most of all in the magnets Fe and FeSn, at 1.7 and 2.6 times the measured."}, "notes": ["BoltzTraP2 interpolated the bands from 278 irreducible k-points. The sums over the Fermi surface are at 300 K, without spin–orbit coupling. The plasma frequency is Drude's, unscreened. All electrons are taken to have one mean free path λ, which isn't calculated. Correlations that make electrons heavier are left out.", "The remaining notes are on the crystal's structure and ground state.", "r²SCAN puts the magnetic metals Cr, Fe and Co too low in energy beside many of their compounds, so one that has been made can seem unstable, most of all where that element is among its competing phases."], "structure": {"cell": {"a": 3.617, "c": 9.741}, "sites": [["Y", "2a", 0, 0, 0], ["Co", "4b", 0, 0.5, 0.2365], ["B", "2a", 0, 0, 0.6431], ["P", "2a", 0, 0, 0.3633]], "relaxed_in": "r²SCAN", "starting_structure": "a calculated one from the Open Quantum Materials Database"}, "values": {"plasma_frequency_eV": 4.03, "rms_fermi_velocity_1e5_m_per_s": 4.59, "resistivity_times_mean_free_path_1e-16_ohm_m2": 14.4, "lowest_plasma_frequency_eV": 3.3, "highest_plasma_frequency_eV": 5.18, "resistivity_times_mean_free_path_along_best_axis_1e-16_ohm_m2": 9.37, "resistivity_times_mean_free_path_along_worst_axis_1e-16_ohm_m2": 19.8}, "ground_state": {"method": "r²SCAN", "program": "dft", "energy_above_hull_meV_per_atom": 100, "magnetic_order": "none"}, "notes_on_the_results": {"notes": ["The plasma frequency is 3.30 eV in the ab plane and 5.18 along c, with a root mean square of 4.03. On their own k-mesh, these sums have 0.38 states per eV and atom at the Fermi level.", "The resistivity times λ is 19.8 × 10⁻¹⁶ Ω m² in the ab plane and 9.37 along c, with a harmonic mean of 14.4."]}, "run_times": {"this_property": ["r²SCAN single point with band energies, 3 runs (5 atoms, 800 k-points): from 9 s (bands at 108 k-points) to 17 s (bands at 320 k-points) on 4 vCPUs (AMD EPYC), summing to 42 s.", "BoltzTraP2, band interpolation and Boltzmann transport, 2 runs (5 atoms): 5 s (3 bands, 108 irreducible k-points) and 7 s (5 bands, 278 irreducible k-points) on 4 vCPUs (Intel Xeon).", "Together these used 3.6 vCPU-minutes."]}}